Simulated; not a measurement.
{"formula": "K2VI4Br2", "space_group": "C2/m", "property": "band gap", "method": {"name": "HSE06, without phonons or spin–orbit coupling", "program": "dft", "known_error": "In our tests on 44 magnetic insulators of 3d metals, HSE06 missed the measured gap, mostly an edge of absorption, by 0.7 eV on average, and was usually too wide."}, "notes": ["The least direct gap is taken within one spin.", "Spin–orbit coupling, which is left out, may narrow this gap.", "In our tests on 207 iodides, it took 0.2 eV off the gap in the median, and up to 0.5.", "HSE06 can hold up moments and open a false gap in a compound that is really a metal, as many with one d electron or a mixed valence are.", "HSE06 with spin–orbit coupling isn't set up here for magnets.", "Coordinates of k are in the reciprocal axes of the conventional cell.", "The remaining notes are on the crystal's structure and ground state.", "The ground state's two gaps alone don't show whether spin–orbit coupling has inverted the bands.", "r²SCAN+U+rVV10 can choose the wrong magnetic order, or give one to a crystal that really has none.", "A U can give moments to a compound with one d electron that really has none, as it does the metal SrVO₃, and VO₂, whose ions really pair."], "caution": "The crystal's structure or ground state is in some doubt; see the notes after the results.", "structure": {"cell": {"a": 12.575, "b": 8.106, "c": 8.118, "beta": 130.73}, "sites": [["K", "4i", 0.2494, 0, 0.782], ["V", "2a", 0, 0, 0], ["I", "8j", 0.0266, 0.241, 0.2662], ["Br", "4i", 0.2502, 0, 0.215]], "relaxed_in": "r²SCAN+U+rVV10 (U = 1 eV on V)", "starting_structure": "a calculated one, made by putting other elements into a structure from the Materials Project or the Crystallography Open Database and relaxing it with the learned potential PET-OMat"}, "values": {"band_gap_eV": 1.08, "gap_type": "between opposite spins", "valence_top_at": "Γ", "conduction_bottom_at": "zone-boundary point k = (0.5, 0.5, −0.5)", "least_direct_gap_eV": 1.12, "least_direct_gap_at": "Γ", "band_gap_with_spin_orbit_eV": null, "sizes_of_the_largest_moments_within_atomic_spheres_μB": {"V": 1.09}}, "ground_state": {"method": "r²SCAN+U+rVV10", "program": "dft", "energy_above_hull_meV_per_atom": 84, "band_gap_eV": 0.32, "band_gap_with_spin_orbit_eV": 0.23, "magnetic_order": "ferromagnetic", "kind_of_order_is_decided_in_this_method": false}, "notes_on_the_results": {"notes": ["The valence top is in the minority spin, and the conduction bottom in the other.", "The remaining notes are on the crystal's structure and ground state.", "The magnetic order is undecided, since the lowest states are too close to rank with confidence. The spins lie 7.4 Å or more apart and hardly couple, so they would be paramagnetic at all but the lowest temperatures."]}, "run_times": {"this_property": ["HSE06 single point with band energies (9 atoms, 3×3×3 k-mesh, bands at 6 k-points, spin-polarised): 85 s on 16 vCPUs (Intel Xeon)."]}}